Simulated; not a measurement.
{"formula": "Mn3Al5", "space_group": "Cmmm", "property": "electric field gradients and quadrupole couplings", "method": {"name": "r²SCAN", "program": "dft", "known_error": "In our tests on 74 crystals, none a known magnet or with a U, 83 quadrupole couplings lay typically 10% from the measured ones, but small ones can be far off, and in four salts with nearly degenerate d orbitals Fe's Mössbauer splittings were mostly 1.6 to 3 times too large."}, "notes": ["The gradients are for atoms at rest. Vzz is the tensor's principal value of largest size. A coupling is the size of eQVzz/h, for the isotope's tabulated quadrupole moment Q (Stone, IAEA, INDC(NDS)-0833, 2021). A site's number counts its element's sites in the structure's order.", "The gradients are those of the magnetic state, whose order, uneven filling of the orbitals or slight distortion can give a site a gradient or an asymmetry that the structure's symmetry forbids. Where it makes a site's atoms differ, the largest is given. An NQR line leaves out the hyperfine field of that order, which would split it.", "The remaining notes are on the crystal's structure and ground state.", "r²SCAN can give a metal moments that are too large, or that the real one lacks, and can choose the wrong order.", "r²SCAN's large moments on Mn made several metals' volumes over 5% too large in our tests."], "caution": "Some of these results are doubtful; see the notes after them.", "values": {"sites": {"Mn1": {"Vzz_1e21_V_per_m2": 3.01, "asymmetry": 0.18, "isotope": "55Mn", "quadrupole_coupling_size_MHz": 24.0, "highest_NQR_line_MHz": 7.16}, "Mn2": {"Vzz_1e21_V_per_m2": 2.08, "asymmetry": 0.08, "isotope": "55Mn", "quadrupole_coupling_size_MHz": 16.6, "highest_NQR_line_MHz": 4.96}, "Al1": {"Vzz_1e21_V_per_m2": 1.9, "asymmetry": 0.21, "Vzz_axis": "along a", "isotope": "27Al", "quadrupole_coupling_size_MHz": 6.73, "highest_NQR_line_MHz": 2.0}, "Al2": {"Vzz_1e21_V_per_m2": 1.18, "asymmetry": 0.81, "Vzz_axis": "at 69° to its shortest bond (to Mn)", "isotope": "27Al", "quadrupole_coupling_size_MHz": 4.18, "highest_NQR_line_MHz": 1.14}, "Al3": {"Vzz_1e21_V_per_m2": 0.51, "asymmetry": 0.66, "Vzz_axis": "along c", "isotope": "27Al", "quadrupole_coupling_size_MHz": 1.82, "highest_NQR_line_MHz": 0.51}}}, "structure": {"cell": {"a": 7.626, "b": 7.74, "c": 3.835}, "sites": [["Mn", "2a", 0, 0, 0], ["Mn", "4j", 0, 0.2614, 0.5], ["Al", "2b", 0.5, 0, 0], ["Al", "4e", 0.25, 0.25, 0], ["Al", "4h", 0.2326, 0, 0.5]], "relaxed_in": "r²SCAN", "starting_structure": "a calculated one from the Alexandria database"}, "ground_state": {"method": "r²SCAN", "program": "dft", "energy_above_hull_meV_per_atom": 8, "magnetic_order": "antiferromagnetic"}, "notes_on_the_results": {"notes": ["By Löwdin's projections, Al1's p orbital along the axis of Vzz holds 0.65 electrons, and the two across it 0.82 each on average; Al2's p orbital along the axis of Vzz holds 0.72 electrons, and the two across it 0.87 each on average; Al3's p orbital along the axis of Vzz holds 0.75 electrons, and the two across it 0.85 each on average. These counts move charge from anions to cations, so they compare only between sites with like neighbours, and to about 0.03 electron. In our tests an imbalance of under 0.2 electron followed the gradient poorly.", "At Mn1 and Mn2, a coarser mesh of k-points may change the gradient by up to a quarter, or by 0.04 × 10²¹ V/m² where it is small.", "Where the asymmetry is near 1, Vzz's sign and axis say little.", "The remaining notes are on the crystal's structure and ground state.", "The crystal lies 8 meV per atom above another structure of this formula, one from Alexandria in space group I4/mmm."]}, "run_times": {"this_property": ["r²SCAN single point with electric field gradients, 2 runs (16 atoms, spin-polarised): 19 s (400 k-points) and 27 s (792 k-points) on 16 vCPUs (AMD EPYC).", "r²SCAN single point (16 atoms, 400 k-points, spin-polarised): 23 s on 16 vCPUs (AMD EPYC).", "Together these used 18 vCPU-minutes."]}}